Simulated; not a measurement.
{"formula": "TmAuIn", "space_group": "P-62m", "property": "orbital make-up of the electronic states", "method": {"name": "r²SCAN, with Löwdin's projections of the states", "program": "our DFT code", "known_error": "In our tests on 61 crystals, our DFT code and VASP agreed within 0.05 eV on a centre and 1 point on a share nine times in ten, but another choice of orbitals often changes a share by 10 to 60% of itself, and typically moves a centre by 0.1 eV, or by 0.3 for an early metal's d and 0.7 for a metal's p."}, "notes": ["Our DFT code projects the states on free atoms' orbitals, made orthogonal by Löwdin's method, and our own script averages over energy, so counts and shares are approximate.", "A shell's centre is the mean energy of the middle 80% of its filled states, over all its element's atoms, and its marks are the means around their 10% and 90% points. Its count includes its share of the bonds, so a formally empty shell has one too.", "Energies are from the Fermi level, and states are counted down to −12 eV, or −17 for Tm 5d, In 5s and In 5p. A shell may have gaps between its marks, so its centre is a mean and needn't be a level. Weight in a distant band can pull a mark far out, and the centre too.", "Densities of states are of both spins, and are converged to about 5%, except beside narrow peaks and in dips. Those at the Fermi level are averaged over about 0.1 eV, so beside a steep edge they take in its tail.", "The rest of the states lies in shells that aren't named, such as most elements' outer s, or in no orbital, as between the atoms. Most metals' empty p shells aren't projected on, so their neighbours' counts and shares take in part of that weight.", "The d shell of Tm is wide enough to take in part of the neighbours' states, so its weight in the filled states and at the Fermi level can be too high.", "These states are calculated without spin–orbit coupling, which would split Au 5d and In 5p.", "The remaining notes are on the crystal's structure and ground state.", "Tm is calculated as trivalent, with its 4f electrons held in the core, so their moment and levels are left out. Its PAW file is pslibrary's, regenerated with an added f projector that was set by agreement with VASP.", "The ground state's values with spin–orbit coupling are our DFT code's without it, plus the changes that VASP finds in r²SCAN, since our DFT code can't add it with our PAW files that hold 4f electrons in the core."], "caution": "The crystal's structure or ground state is in some doubt; see the notes after the results.", "structure": {"cell": {"a": 7.686, "c": 3.867}, "sites": [["Tm", "3f", 0.4022, 0, 0], ["Au", "1a", 0, 0, 0], ["Au", "2d", "1/3", "2/3", 0.5], ["In", "3g", 0.7358, 0, 0.5]], "relaxed_in": "r²SCAN", "starting_structure": "a calculated one from the Materials Project"}, "values": {"filled_shells": {"Tm 5d": {"electrons_per_atom": 2.1, "centre_eV": -2.71, "lower_mark_eV": -6.5, "upper_mark_eV": -0.4}, "Au 5d": {"electrons_per_atom": 9.5, "centre_eV": -5.39, "lower_mark_eV": -6.1, "upper_mark_eV": -4.5}, "In 5s": {"electrons_per_atom": 1.2, "centre_eV": -6.2, "lower_mark_eV": -8.7, "upper_mark_eV": -2.3}, "In 5p": {"electrons_per_atom": 2.5, "centre_eV": -2.99, "lower_mark_eV": -6.7, "upper_mark_eV": -0.6}}, "states_at_the_fermi_level_per_eV_per_atom": 0.31, "mean_states_per_eV_per_atom_in_ranges_from_the_fermi_level": {"−1.5 to 0 eV": 0.49, "−0.3 to 0 eV": 0.33, "0 to 0.3 eV": 0.25, "0 to 1.5 eV": 0.48}, "shares_at_the_fermi_level_percent": {"Tm 5d": 49, "In 5p": 27, "Au 5d": 6, "In 5s": 3, "the rest": 15}, "states_at_the_fermi_level_per_eV_per_atom_of_its_element": {"Tm 5d": 0.46, "Au 5d": 0.053, "In 5s": 0.024, "In 5p": 0.26}}, "ground_state": {"method": "r²SCAN", "program": "our DFT code", "energy_above_hull_meV_per_atom": 0, "magnetic_order_without_4f_moments": "none"}, "notes_on_the_results": {"notes": ["Within 1.5 eV of the Fermi level the density of states, per eV and atom and averaged over about 0.1 eV, is highest (0.83) at +1.35 eV. Within 1.5 eV of the Fermi level it is lowest (0.20) at +0.35 eV.", "The remaining notes are on the crystal's structure and ground state.", "Learned potentials relaxed some other structures of this formula and put them higher, and DFT didn't calculate them, so one may still be lower."]}, "run_times": {"this_property": ["Our DFT code, r²SCAN single point with density of states (9 atoms, 324 k-points, 1,700-point k-mesh for the density of states): 25 s on 16 vCPUs (AMD EPYC)."]}}